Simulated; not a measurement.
{"formula": "BaBrCl", "space_group": "Pnma", "property": "electric field gradients and quadrupole couplings", "method": {"name": "r²SCAN+rVV10", "program": "dft", "known_error": "In our tests on 74 crystals, 83 quadrupole couplings of various elements lay typically 10% from the measured ones, and within 25% four times in five, though small ones can be far off."}, "notes": ["The gradients are for atoms at rest. Vzz is the tensor's principal value of largest size. A coupling is the size of eQVzz/h, for the isotope's tabulated quadrupole moment Q (Stone, IAEA, INDC(NDS)-0833, 2021).", "The remaining notes are on the crystal's structure and ground state.", "The gap of a halide in r²SCAN+rVV10 is typically 25 to 35% too narrow, by our tests."], "caution": "Some of these results are doubtful; see the notes after them.", "values": {"sites": {"Ba": {"Vzz_1e21_V_per_m2": -4.14, "asymmetry": 0.91, "isotope": "137Ba", "quadrupole_coupling_size_MHz": 23.6, "highest_NQR_line_MHz": 13.3}, "Br": {"Vzz_1e21_V_per_m2": 4.32, "asymmetry": 0.37, "isotope": "79Br", "quadrupole_coupling_size_MHz": 32.2, "highest_NQR_line_MHz": 16.5}, "Cl": {"Vzz_1e21_V_per_m2": -1.11, "asymmetry": 0.53, "Vzz_axis": "towards a neighbouring Ba", "isotope": "35Cl", "quadrupole_coupling_size_MHz": 2.18, "highest_NQR_line_MHz": 1.14}}}, "structure": {"cell": {"a": 7.928, "b": 4.918, "c": 9.944}, "sites": [["Ba", "4c", 0.23, 0.25, 0.1059], ["Br", "4c", 0.1432, 0.25, 0.4202], ["Cl", "4c", 0.5156, 0.25, 0.661]], "relaxed_in": "r²SCAN+rVV10", "starting_structure": "a calculated one from the Materials Project"}, "ground_state": {"method": "r²SCAN+rVV10", "program": "dft", "energy_above_hull_meV_per_atom": 82, "magnetic_order": "none"}, "notes_on_the_results": {"notes": ["By Löwdin's projections, Cl's p orbital along the axis of Vzz holds 1.85 electrons, and the two across it 1.84 each on average. These counts move charge from anions to cations, so they compare only between sites with like neighbours, and to about 0.03 electron. In our tests an imbalance of under 0.2 electron followed the gradient poorly.", "Where the asymmetry is near 1, Vzz's sign and axis say little.", "The remaining notes are on the crystal's structure and ground state.", "The crystal lies 82 meV per atom above another structure of this formula, one from the Materials Project in space group Pnma too but with its atoms arranged differently."]}, "run_times": {"this_property": ["r²SCAN+rVV10 single point with electric field gradients (12 atoms, 108 k-points): 24 s on 4 vCPUs (AMD EPYC).", "r²SCAN+rVV10 single point (12 atoms, 108 k-points): 40 s on 4 vCPUs (AMD EPYC).", "Together these used 4.3 vCPU-minutes."]}}